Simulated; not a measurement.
{"formula": "CsPu(SO4)2", "space_group": "P-1", "property": "refractive index and optical absorption", "method": {"name": "r²SCAN by independent particles, moved to HSE06's gap, without excitons, local fields, phonons or spin–orbit coupling", "program": "dft", "known_error": "We have no test on magnets, and in our tests on 54 other crystals with direct gaps over 1.2 eV, it missed the refractive index measured below the gap by 3% on average."}, "notes": ["Spin–orbit coupling, which is left out, splits a partly filled f shell, and may change the gap and this spectrum markedly.", "The onsets share the error of HSE06's gap. We have no test on such magnets, and in our tests on four magnetic dioxides of actinides HSE06 missed the measured gap by 0.3 eV on average.", "Coordinates of k are in the reciprocal axes of the conventional cell.", "The remaining notes are on the crystal's structure and ground state.", "A partly filled 5f shell has several states in r²SCAN, and a calculation can end in one that is up to 0.1 eV per atom above the lowest, with another gap and another ranking of the magnetic orders. An order of the 5f electrons can distort a crystal far more here than it really does: in our tests it strained a cubic one by 3.5%.", "r²SCAN puts the filled 5f levels of plutonium too high and the empty ones too low, so the real gap may be much wider than r²SCAN's, as it was by 1.5 to 2 eV in our tests of three dioxides.", "With spin–orbit coupling a gap in r²SCAN is usually too narrow, so it needn't be nearer the real one than the gap without.", "r²SCAN can choose the wrong magnetic order, or give one to a crystal that really has none."], "caution": "Some of these results are doubtful; see the notes after them.", "values": {"refractive_index_at_long_wavelengths": 1.58, "electronic_permittivity": 2.49, "refractive_index_at_589_nm": 1.59, "refractive_index_at_589_nm_by_polarisation": {"at 11° from a": 1.58, "at 28° from b": 1.59, "at 19° from c": 1.6}, "birefringence_at_long_wavelengths": 0.015, "birefringence_at_589_nm": 0.016, "abbe_number": 72, "onset_of_direct_absorption_at_1_per_μm_eV": 6.42, "onset_above_band_gap_eV": 2.63, "onset_of_direct_absorption_at_10_per_μm_eV": 6.68, "direct_absorption_at_589_nm_per_μm": 0, "efficiency_of_an_ideal_solar_cell_0.5_μm_thick_by_direct_absorption_percent": 0.0}, "structure": {"cell": {"a": 5.136, "b": 5.22, "c": 9.253, "alpha": 106.11, "beta": 90.17, "gamma": 118.14}, "sites": [["Cs", "1a", 0, 0, 0], ["Pu", "1f", 0.5, 0, 0.5], ["S", "2i", 0.2537, 0.4911, 0.7221], ["O", "2i", 0.0325, 0.8005, 0.3444], ["O", "2i", 0.2471, 0.7317, 0.6672], ["O", "2i", 0.2966, 0.5848, 0.8871], ["O", "2i", 0.4972, 0.5574, 0.3372]], "relaxed_in": "r²SCAN", "starting_structure": "a calculated one from the Alexandria database"}, "ground_state": {"method": "r²SCAN", "program": "dft", "energy_above_hull_meV_per_atom": 0, "magnetic_order": "ferromagnetic", "kind_of_order_is_decided_in_this_method": false}, "notes_on_the_results": {"notes": ["Every transition is moved up by 2.58 eV, which makes the least direct gap 3.79 eV, as in HSE06. That is also its band gap.", "The transition across r²SCAN's least direct gap, at the zone-boundary point k = (0, 0.5, −0.5), is forbidden or nearly so: its Kane energy 2|p|²/m is under 0.01 eV. No transition at that point up to 3.0 eV higher has a mean Kane energy of 1 eV.", "Direct absorption that is under 1 per μm, but can still matter in a thick piece, begins at the least direct gap of 3.79 eV.", "Some polarisation reaches 1 per μm at 4.08 eV, but from 4.89 to 6.38 eV none does, and only at 6.55 eV do they all. The first polarisation lies at 6° from b and the last at 22° from c, 79° apart. In between, the strongest absorption falls back to 0.00 per μm, at 5.07 eV.", "Up to 11 eV, the mean ε₂, smoothed by 0.1 eV, has peaks of 1.2 at 7.2 eV and 0.85 at 9.7 eV.", "The shift exceeds the gap that it corrects, so the strength of the absorption near the edge is uncertain. Where that absorption is strong, the index is uncertain too, even at long wavelengths. In a magnet one shift for all transitions is crude, and those within an ion's own shell, which colour many such crystals, are missing. With Pu, spin–orbit coupling could lower the edge by anything from almost nothing to about 1.2 eV, and no value from this spectrum is corrected for that. If p, d or f levels of Pu form a band edge, spin–orbit coupling mixes them, which can brighten a weak or forbidden transition, though not one that parity forbids, and can shrink the spread between polarisations. r²SCAN misplaces the f levels of Pu, so the transitions from or to them are unreliable.", "A weaker band lies below the main absorption, and the onset at 1 per μm may be either's.", "The remaining notes are on the crystal's structure and ground state.", "The crystal's relaxation began in space group R-3 with 12 atoms in the primitive cell, and didn't keep that symmetry.", "The ground state's moments on plutonium are the spins alone, without the orbital moments that spin–orbit coupling brings. The real moments on plutonium, and their order, may be quite different, or they may vanish.", "The magnetic order is undecided, since the lowest states are too close to rank with confidence."]}, "run_times": {"this_property": ["HSE06 single point, 2 runs (12 atoms, 32 k-points, spin-polarised): 1.8 min each on 16 vCPUs (AMD EPYC).", "PBEsol+U single point, 2 runs (12 atoms, 18 k-points, spin-polarised): 18 to 40 s each on 4 vCPUs (Intel Xeon).", "PBEsol+U search for the lowest filling of the orbitals (12 atoms, 18 k-points, spin-polarised, light settings): 42 s on 4 vCPUs (Intel Xeon).", "r²SCAN single point with independent-particle optics, 2 runs (12 atoms, 196 k-points, spin-polarised): 91 s (1 k-point for the optics, 29 empty bands) and 5.3 min (54 empty bands, k·p interpolation between the k-points) on 16 vCPUs.", "Together these used 2.9 vCPU-hours."]}}